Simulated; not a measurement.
{"formula": "Sc6MgSb2", "space_group": "P-62m", "property": "electric field gradients and quadrupole couplings", "method": {"name": "r²SCAN", "program": "dft", "known_error": "In our tests on 74 crystals, 83 quadrupole couplings of various elements lay typically 10% from the measured ones, and within 25% four times in five, though small ones can be far off."}, "notes": ["The gradients are for atoms at rest. Vzz is the tensor's principal value of largest size. A coupling is the size of eQVzz/h, for the isotope's tabulated quadrupole moment Q (Stone, IAEA, INDC(NDS)-0833, 2021). A site's number counts its element's sites in the structure's order.", "Spin–orbit coupling is left out, which can move the gradients at and beside Sb. In our tests it moved some heavy elements' by next to nothing, and Bi's in Bi₂Se₃ by over half."], "caution": "Some of these results are doubtful; see the notes after them.", "values": {"sites": {"Sc1": {"Vzz_1e21_V_per_m2": -2.02, "asymmetry": 0.09, "isotope": "45Sc", "quadrupole_coupling_size_MHz": 10.7, "highest_NQR_line_MHz": 2.3}, "Sc2": {"Vzz_1e21_V_per_m2": -0.26, "asymmetry": 0.1, "isotope": "45Sc", "quadrupole_coupling_size_MHz": 1.4, "highest_NQR_line_MHz": 0.301}, "Mg": {"Vzz_1e21_V_per_m2": 0.93, "asymmetry": 0.0, "isotope": "25Mg", "quadrupole_coupling_size_MHz": 4.47, "highest_NQR_line_MHz": 1.34}, "Sb": {"Vzz_1e21_V_per_m2": 2.21, "asymmetry": 0.0, "Vzz_axis": "along c", "isotope": "121Sb", "quadrupole_coupling_size_MHz": 29.0, "highest_NQR_line_MHz": 8.69}}}, "structure": {"cell": {"a": 7.881, "c": 3.958}, "sites": [["Sc", "3f", 0.3983, 0, 0], ["Sc", "3g", 0.7315, 0, 0.5], ["Mg", "1a", 0, 0, 0], ["Sb", "2d", "1/3", "2/3", 0.5]], "relaxed_in": "r²SCAN", "starting_structure": "a calculated one from the Alexandria database"}, "ground_state": {"method": "r²SCAN", "program": "dft", "energy_above_hull_meV_per_atom": 102, "magnetic_order": "none"}, "notes_on_the_results": {"notes": ["By Löwdin's projections, Sb's p orbital along the axis of Vzz holds 1.35 electrons, and the two across it 1.38 each on average. These counts move charge from anions to cations, so they compare only between sites with like neighbours, and to about 0.03 electron. In our tests an imbalance of under 0.2 electron followed the gradient poorly.", "At Sc1, Sc2 and Mg, a coarser mesh of k-points may change the gradient by up to a quarter, or by 0.04 × 10²¹ V/m² where it is small."]}, "run_times": {"this_property": ["r²SCAN single point with electric field gradients (9 atoms, 2,541 k-points): 38 s on 16 vCPUs (Intel Xeon).", "r²SCAN single point with electric field gradients (9 atoms, 1,024 k-points): 59 s on 4 vCPUs (Intel Xeon).", "r²SCAN single point (9 atoms, 637 k-points): 51 s on 4 vCPUs (Intel Xeon).", "Together these used 17 vCPU-minutes."]}}